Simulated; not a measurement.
{"formula": "Na3PaF8", "space_group": "Pm-3m", "property": "band gap", "method": {"name": "HSE06, without phonons or spin–orbit coupling, but for the values that name the coupling", "program": "dft", "known_error": "In our three tests on gaps that end in an empty f level, HSE06 without spin–orbit coupling lay 0 to 1.1 eV above the measured optical gap."}, "notes": ["The change that spin–orbit coupling makes to the gap is from HSE06 made self-consistent with it.", "The remaining notes are on the crystal's structure and ground state.", "Few compounds of Pa have been made, so a missing competing phase is likelier than usual."], "structure": {"cell": {"a": 5.419}, "sites": [["Na", "3c", 0, 0.5, 0.5], ["Pa", "1a", 0, 0, 0], ["F", "8g", 0.2352, 0.2352, 0.2352]], "relaxed_in": "r²SCAN", "starting_structure": "a calculated one from the Alexandria database"}, "values": {"band_gap_eV": 6.62, "gap_type": "indirect, but nearly direct", "valence_top_at": "Γ", "conduction_bottom_at": "X", "least_direct_gap_eV": 6.65, "least_direct_gap_at": "Γ", "band_gap_with_spin_orbit_eV": 6.46, "gap_type_with_spin_orbit": "indirect", "least_direct_gap_with_spin_orbit_eV": 6.51}, "ground_state": {"method": "r²SCAN", "program": "dft", "energy_above_hull_meV_per_atom": 0, "band_gap_eV": 4.93, "band_gap_with_spin_orbit_eV": 4.72, "magnetic_order": "none"}, "run_times": {"this_property": ["HSE06 single point (12 atoms, 32 k-points): 12 s on 16 vCPUs (Intel Xeon).", "HSE06 single point with band energies (12 atoms, 3×3×3 k-mesh, bands at 1 k-point): 16 s on 16 vCPUs (Intel Xeon).", "HSE06+SOC single point with band energies (12 atoms, 3×3×3 k-mesh, bands at 1 k-point): 69 s on 16 vCPUs (Intel Xeon).", "Together these used 26 vCPU-minutes."]}}